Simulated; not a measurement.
{"formula": "Sr2Cu3GaGe4", "space_group": "P-4m2", "property": "plasma frequency and Fermi velocity", "method": {"name": "r²SCAN", "program": "The DFT code and BoltzTraP2 26.3.1", "known_error": "In our tests on 28 metals, its plasma frequencies missed the measured ones by 13% in the median and were mostly too high, most of all in the magnets Fe and FeSn, at 1.7 and 2.6 times the measured."}, "notes": ["BoltzTraP2 interpolated the bands from 702 irreducible k-points. The sums over the Fermi surface are at 300 K, without spin–orbit coupling. The plasma frequency is Drude's, unscreened. All electrons are taken to have one mean free path λ, which isn't calculated. Correlations that make electrons heavier are left out."], "values": {"plasma_frequency_eV": 4.48, "rms_fermi_velocity_1e5_m_per_s": 6.68, "resistivity_times_mean_free_path_1e-16_ohm_m2": 17.6, "lowest_plasma_frequency_eV": 2.64, "highest_plasma_frequency_eV": 5.16, "resistivity_times_mean_free_path_along_best_axis_1e-16_ohm_m2": 13.7, "resistivity_times_mean_free_path_along_worst_axis_1e-16_ohm_m2": 41.3}, "structure": {"cell": {"a": 4.214, "c": 10.621}, "sites": [["Sr", "2g", 0, 0.5, 0.2544], ["Cu", "1a", 0, 0, 0], ["Cu", "2g", 0, 0.5, 0.6281], ["Ga", "1b", 0.5, 0.5, 0], ["Ge", "1c", 0.5, 0.5, 0.5], ["Ge", "1d", 0, 0, 0.5], ["Ge", "2g", 0, 0.5, 0.8608]], "relaxed_in": "r²SCAN", "starting_structure": "a calculated one from the Alexandria database"}, "ground_state": {"method": "r²SCAN", "program": "dft", "energy_above_hull_meV_per_atom": 18, "magnetic_order": "none"}, "notes_on_the_results": {"notes": ["The plasma frequency is 5.16 eV in the ab plane and 2.64 along c, with a root mean square of 4.48. On their own k-mesh, these sums have 0.32 states per eV and atom at the Fermi level.", "The resistivity times λ is 13.7 × 10⁻¹⁶ Ω m² in the ab plane and 41.3 along c, with a harmonic mean of 17.6."]}, "run_times": {"this_property": ["r²SCAN single point with band energies (10 atoms, 256 k-points, bands at 50 k-points): 31 s on 4 vCPUs (AMD EPYC).", "r²SCAN single point with band energies, 6 runs (10 atoms, 256 k-points): from 15 s (bands at 126 k-points) to 34 s (bands at 320 k-points) on 16 vCPUs (AMD EPYC), summing to 2.5 min.", "BoltzTraP2, band interpolation and Boltzmann transport, 4 runs (10 atoms, 5 bands): from 4 s (50 irreducible k-points) to 9 s (702 irreducible k-points) on 4 vCPUs (Intel Xeon), summing to 26 s.", "Together these used 44 vCPU-minutes."]}}